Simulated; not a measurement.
{"formula": "PtCu3", "space_group": "I4/mmm", "property": "optical response and colour of a metal", "method": {"name": "r²SCAN", "program": "dft", "known_error": "In our tests on 21 metals, its reflectance near 633 nm missed the measured one by 4 percentage points in the median, but by 19 to 28 in copper, TiN and AuAl₂, and in an earlier test by 38 in VN."}, "notes": ["The spectrum is that of independent particles, without local fields or spin–orbit coupling. The free electrons' damping isn't calculated, but taken as 0.1 eV. The transitions between bands are smeared by 0.1 eV, and their lifetimes, which would smooth peaks and dips, are left out.", "A reflectance is a flat surface's at normal incidence, and the colour is that of its mirror reflection in daylight. They and ε are means over polarisations. The film is free-standing and has that mean ε, and the sunlight is AM1.5G. The sphere is far smaller than the wavelength, and a value for a range is a mean over photon energy.", "r²SCAN puts the filled d bands of Cu too high, so any transitions from them begin too low, in a true metal by some tenths of an eV.", "The lowest plasmon is taken as the first energy at which ε₁ rises through zero with an ε₂ under 2, or under 5 if that zero is sharp."], "caution": "The crystal's structure or ground state is in some doubt; see the notes after the results.", "structure": {"cell": {"a": 3.731, "c": 7.199}, "sites": [["Pt", "2a", 0, 0, 0], ["Cu", "2b", 0, 0, 0.5], ["Cu", "4d", 0, 0.5, 0.25]], "relaxed_in": "r²SCAN", "starting_structure": "a calculated one from the Alexandria database"}, "values": {"unscreened_plasma_energy_of_free_electrons_eV": 6.56, "least_unscreened_plasma_energy_over_polarisations_eV": 6.42, "polarisation_of_plasmon_and_onset": "none, as they are those of the mean ε", "lowest_plasmon_eV": null, "interband_onset_eV": null, "reflectance_percent": {"450 nm": 56, "550 nm": 62, "633 nm": 64, "650 nm": 65}, "permittivity_at_633_nm": {"ε1": -9.5, "ε2": 19}, "interband_ε2": {"0.5 eV": 36, "0.75 eV": 27, "1 eV": 22, "1.25 eV": 27, "1.5 eV": 26, "2 eV": 18, "3 eV": 10, "5 eV": 4.5}, "plasmonic_quality_−ε1/ε2_at_633_nm": 0.51, "colour_CIELAB": {"L*": 83, "a*": 0, "b*": 5, "C*": 5}, "sunlight_absorbed_by_an_opaque_piece_percent": 33, "daylight_through_a_10_nm_film_percent": 26, "width_of_hyperbolic_range_eV": 0.0, "absorption_of_a_small_sphere_in_water_um2_per_um3": {"400 to 700 nm": 19, "700 to 1350 nm": 4.7}, "mean_interband_ε2_from_800_to_2500_nm": 26}, "ground_state": {"method": "r²SCAN", "program": "dft", "energy_above_hull_meV_per_atom": 16, "magnetic_order": "none"}, "notes_on_the_results": {"notes": ["The free electrons' plasma energy is 6.56 eV (6.4 across c and 6.9 along c). The mean ε₁ first rises through zero at 5.18 eV, but with an ε₂ of 4.6 that is too damped to count as a plasmon. With such a loss a zero counts only if its width is under a fifth of its energy, and this one's width is 2.58 eV. The mean ε has no plasmon up to 24 eV.", "Up to 8 eV, the mean ε₂ of the transitions between bands has local peaks of 30 at 1.4 eV and 6.2 at 5.6 eV. It is already over 1 at 0.3 eV, the lowest energy that is looked at, so no onset is given.", "At 633 nm, depending on the polarisation, it reflects 66% across c and 61% along c, a contrast of 4 points by the unrounded values.", "Between 0.5 and 5 eV, a small sphere of it in water absorbs with its most prominent peak at 4.88 eV, where its cross-section for each volume is 88 μm² per μm³ and ε is −1.2 + 4.7i. The sphere's plasmon needs ε₁ near −3.5 and a small ε₂.", "From 7.24 eV to 7.83 eV, ε₁ is negative for one polarisation and positive for another, and that is the widest of several such stretches. But to count as hyperbolic it has to be larger in size than ε₂ in both, and no such range is 0.05 eV wide. Within that stretch it comes nearest at 7.49 eV, where ε is −0.22 + 3.5i across c and 0.23 + 3.5i along c.", "The remaining notes are on the crystal's structure and ground state.", "The crystal lies 16 meV per atom above another structure of this formula, one built by analogy with a form of PdCu₃, in space group P4/mmm.", "Another structure of this formula, one from the Materials Project in space group Pm-3m, lies 15 meV per atom below the crystal."]}, "run_times": {"this_property": ["r²SCAN single point with independent-particle optics (4 atoms, 1,152 k-points, 288-point k-mesh for the optics, 61 bands, k·p interpolation between the k-points): 69 s on 4 vCPUs (Intel Xeon)."]}}